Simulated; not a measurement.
{"formula": "Cu2Ag7", "space_group": "I4/mmm", "property": "Bader charges", "method": {"name": "r²SCAN, with Bader's analysis of the density", "program": "our DFT code", "known_error": "In our tests on over 100 crystals, our DFT code's and VASP's mean charges of an element differed by 0.01 e in the median, and by about 0.3 e at most, in perchlorates, where our DFT code's match a calculation with all the electrons."}, "notes": ["Sites are numbered by element in the order of the structure's list, and are given only where an element's atoms differ by 0.05 e or more.", "A Bader charge is not an oxidation state: in a salt it's usually smaller, and in an alloy it also counts how the atoms share the space.", "Our own script averages the atoms' charges, and gives any maximum of the density on a bond between two like atoms of a non-metal or metalloid to those atoms.", "Electrons between the atoms, as in an electride, count as an atom's unless the density has a maximum there.", "The remaining notes are on the crystal's structure and ground state.", "Another structure of this formula, one from OQMD in space group I4/mmm too but with its atoms arranged differently, lies 22 meV per atom below the crystal."], "values": {"mean_charges_e": {"Cu": 0.12, "Ag": -0.03}, "charges_of_unlike_sites_e": {"Ag1": -0.12, "Ag2": -0.06, "Ag3": 0.0, "Ag4": 0.0}, "mean_basin_volumes_Å3": {"Cu": 12.5, "Ag": 17.0}}, "structure": {"cell": {"a": 2.895, "c": 34.324}, "sites": [["Cu", "4e", 0, 0, 0.4497], ["Ag", "2a", 0, 0, 0], ["Ag", "4e", 0, 0, 0.1005], ["Ag", "4e", 0, 0, 0.2201], ["Ag", "4e", 0, 0, 0.3396]], "relaxed_in": "r²SCAN", "starting_structure": "a calculated one from the Open Quantum Materials Database"}, "ground_state": {"method": "r²SCAN", "program": "our DFT code", "energy_above_hull_meV_per_atom": 58, "magnetic_order": "none"}, "run_times": {"this_property": ["Our DFT code, r²SCAN single point with Bader charges (9 atoms, 576 k-points): 40 s on 4 vCPUs (Intel Xeon)."]}}